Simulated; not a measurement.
{"formula": "RbMnAsCl6", "space_group": "P312", "property": "effective masses", "method": {"name": "r²SCAN+U+rVV10 without spin–orbit coupling or phonons, as the bare bands' conductivity masses, averaged over each edge's carriers at 300 K", "program": "The DFT code and BoltzTraP2 26.3.1"}, "notes": ["A carrier's mass is the harmonic mean over directions.", "The distance to the next band is the least at one k-point, among the states within 0.1 eV of the edge.", "The masses are averaged over magnetic domains.", "The moments are held in their order, which a real crystal may have lost at 300 K. Another order, even of nearly the same energy, can halve or double a heavy mass.", "Values are capped at 50 mₑ. A heavier mass is only rough, and the interpolation's noise can make it far too light.", "These masses can depend strongly on the U, and with the same U two codes differed by a quarter in one of our tests. Real carriers in such a crystal may hop as small polarons, which are left out.", "The remaining notes are on the crystal's structure and ground state.", "In our tests on five chlorides and bromides, the gap in r²SCAN with a U was up to 1.5 eV too narrow.", "r²SCAN+U+rVV10 can choose the wrong magnetic order, or give one to a crystal that really has none."], "caution": "Some of these results are doubtful; see the notes after them.", "structure": {"cell": {"a": 6.519, "c": 7.198}, "sites": [["Rb", "1a", 0, 0, 0], ["Mn", "1d", "1/3", "2/3", 0.5], ["As", "1f", "2/3", "1/3", 0.5], ["Cl", "6l", 0.3711, 0.0036, 0.7003]], "relaxed_in": "r²SCAN+U+rVV10 (U = 1.7 eV on Mn)", "starting_structure": "a calculated one from the Alexandria database"}, "values": {"electron_mass_mₑ": 2.1, "electron_masses_by_direction_mₑ": {"in the ab plane": 2.4, "along c": 1.7}, "electron_density_of_states_mass_mₑ": 2.9, "effective_density_of_conduction_states_at_300_K_per_cm3": 1.2e+20, "distance_to_the_next_conduction_band_of_its_spin_eV": 0.03, "hole_mass_mₑ": 31, "hole_masses_by_direction_mₑ": {"in the ab plane": 26, "along c": "over 50"}, "hole_density_of_states_mass_mₑ": 19, "effective_density_of_valence_states_at_300_K_per_cm3": 2e+21, "distance_to_the_next_valence_band_of_its_spin_eV": 0.02}, "ground_state": {"method": "r²SCAN+U+rVV10", "program": "dft", "energy_above_hull_meV_per_atom": 63, "magnetic_order": "antiferromagnetic", "kind_of_order_is_decided_in_this_method": false}, "notes_on_the_results": {"notes": ["Holes: 26.1 mₑ in the ab plane and 51 along c, with a harmonic mean of 31.2. Their density-of-states mass, with all bands and valleys, is 18.6 mₑ. At the edge's own wavevector, the next band of its spin lies 0.06 eV lower. Among the states within 0.1 eV of the edge, that vertical distance falls to about 0.02 eV.", "HSE06 puts a band edge in another valley, so the masses may differ from these.", "The magnetic cell is twice as large as the crystal's primitive cell. That folds the bands, so the next band can be the same one, brought from another wavevector.", "The remaining notes are on the crystal's structure and ground state.", "The magnetic order is undecided, since the lowest states are too close to rank with confidence."], "on_the_method": {"known_error": "We have no test on magnets or on bands as narrow as its holes', whose masses depend strongly on the functional and the U, and whose real carriers often hop as small polarons."}}, "run_times": {"this_property": ["r²SCAN+U+rVV10 single point with band energies, 6 runs (18 atoms, 96 k-points, spin-polarised): from 33 s (bands at 1 k-point) to 3.8 min (bands at 260 k-points) on 16 vCPUs (Intel Xeon), summing to 12 min.", "BoltzTraP2, band interpolation and Boltzmann transport (18 atoms, 20 bands, 299 irreducible k-points): 7 s on 4 vCPUs (AMD EPYC).", "Together these used 3.3 vCPU-hours."]}}